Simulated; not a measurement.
{"formula": "BiTa7O19", "space_group": "P-6c2", "property": "point defect", "of": {"defect": "Pb on Bi's site"}, "method": {"name": "r²SCAN supercell at one k-point, searched from several starting structures in PBEsol, corrected for its size, and set against HSE06's band edges", "program": "VASP 6.6.1, with our DFT code for the band edges and the permittivity, and pydefect 0.10.1 for the correction", "known_error": "Twenty-four acceptors' levels were 0.26 eV from measured ones on average, and mostly too deep; formation energies were 0.5 eV off for Schottky and Frenkel pairs, nearly all in halides, and a like calculation of neutral oxygen vacancies was 0.8 eV off."}, "notes": ["Charges from +1 to −1 were calculated, in a supercell of 162 atoms whose images lie 10.8 Å apart. There, at one mean-value k-point, away from Γ, VASP relaxed nine defect structures with PBEsol, and then, with r²SCAN, the best at each charge that the defect held. A relaxation stops, often at its first step in the second functional, once it is predicted to gain under 4 meV more in the first or 8 meV in the second, and that gain is counted. One that runs out of steps may have up to 50 meV left. The size correction (after Kumagai and Oba) uses a static permittivity of 40 to 75 by axis.", "Spin–orbit coupling is left out, and could move a level in the 6p shell of Pb by half an eV or more, though hardly one in its 6s shell.", "Only the nearest neighbours are listed, so longer bonds may be left out. In such a compound of Bi and Ta, HSE06's gap may be too wide as well as too narrow, and the levels' depths err with it. The edges' error also passes into the formation energies of charged states, and of those with a shallow or localised carrier.", "The remaining notes are on the crystal's structure and ground state.", "With spin–orbit coupling a gap in r²SCAN is usually too narrow, so it needn't be nearer the real one than the gap without."], "caution": "Some of these results are doubtful; see the notes after them.", "structure": {"cell": {"a": 6.226, "c": 20.055}, "sites": [["Bi", "2a", 0, 0, 0], ["Ta", "2c", "1/3", "2/3", 0], ["Ta", "12l", 0.0266, 0.3341, 0.1564], ["O", "4g", 0, 0, 0.134], ["O", "4h", "1/3", "2/3", 0.1669], ["O", "6k", 0.0437, 0.2922, 0.25], ["O", "12l", 0.0991, 0.3832, 0.0571], ["O", "12l", 0.4209, 0.0875, 0.6537]], "relaxed_in": "r²SCAN", "starting_structure": "a measured one from the Crystallography Open Database"}, "values": {"host_band_gap_eV": 4.42, "stable_charges": [-1], "further_charges_may_be_stable": true, "transition_levels": [], "formation_energy_with_fermi_level_at_valence_band_top_eV": {"-1": 2.29}, "formation_energy_with_fermi_level_in_mid_gap_eV": 0.08, "growth_for_these_energies": {"favours_the_defect": "most", "chemical_potentials_from_elements_at_0_K_eV": {"Pb": -2.28, "Bi": -2.36}, "in_equilibrium_with": ["O₂ gas at 1000 K and 1 bar", "solid Ta₂O₅ (structure by analogy)", "solid PbTa₄O₁₁ from the Materials Project"]}}, "ground_state": {"method": "r²SCAN", "program": "our DFT code", "energy_above_hull_meV_per_atom": 0, "magnetic_order": "none"}, "notes_on_the_results": {"notes": ["Aligned by the mean electrostatic potential, HSE06's valence-band top lies 0.55 eV below r²SCAN's, and its conduction-band bottom 0.30 eV above r²SCAN's, whose gap is 3.57 eV with the supercell's settings. These values leave out spin–orbit coupling, which narrows the ground state's gap by 0.31 eV. Unless it is said below, a deep level stays put while those edges move, so its depth changes by that edge's shift.", "At a charge of −1, it has 8 O at 2.52 to 2.70 Å, where Bi had 8 O at 2.43 to 2.69 Å. At a charge of +1, it has 8 O at 2.29 to 2.81 Å, where Bi had 8 O at 2.43 to 2.69 Å.", "The following capture's numbers are only for information, and aren't settled, since the energy of one of its two charges isn't. At a charge of 0 the defect can capture an electron from the conduction-band bottom, which frees 3.39 eV. The atoms then move, by 1.5 amu^½ Å in mass-weighted distance, and give 0.73 eV to phonons, so the emission peaks at 2.67 eV. Of that relaxation, 0.18 eV is the correction for the cell's size, mostly for the ions' polarisation beyond it. The motion and its forces are only those within the cell. By the forces that set off that motion, the phonons' mean energy is 70 meV, and so the Huang–Rhys factor is 10. That makes the band 0.53 eV wide at half its height in the cold, and 0.57 eV at 300 K. The two states' parabolas cross 2.5 eV up, which is the classical barrier to capture without light. Any error in HSE06's gap passes into these energies. This capture is at the level (0/−1), 1.02 eV above the valence-band top and 3.39 eV below the conduction-band bottom. That isn't among the levels above, since the state at a charge of 0 misses being stable by 0.17 eV where it comes nearest. In that state, with one unpaired electron and 43% of the atoms' spin on one Pb and two O, it has 8 O at 2.43 to 2.73 Å, where Bi had 8 O at 2.43 to 2.69 Å.", "At a charge of +1, but for the move of the valence-band top to HSE06's, holes are bound hardly more deeply than in the perfect crystal, if at all, and may lie on the host. So that charge isn't counted. Whether a charge more positive than −1 is stable isn't known, since that turns on an energy that this method can't give.", "These numbers aren't settled, and are only for information. With the Fermi level at the valence-band top, the formation energy came out at −0.09 eV at a charge of +1 and 1.27 eV at 0. Counted from the valence-band top, the runs put the level (+1/−1) at 1.19 eV.", "O₂ is taken as no richer than at 1000 K and 1 bar, and all else is at 0 K. With the Fermi level less than 2.12 eV below the conduction-band bottom its energy is below zero, so it would form until it had pushed the Fermi level back.", "The remaining notes are on the crystal's structure and ground state.", "The ground state's band edges weren't searched for again with spin–orbit coupling, so its gap with that may be too wide.", "Without spin–orbit coupling, a wide gap in r²SCAN of an oxide of Bi is typically within about 10% of the measured edge of absorption."]}, "run_times": {"this_property": ["Our DFT code, r²SCAN single point (54 atoms, 32 k-points): 49 s on 4 vCPUs (AMD EPYC).", "Our DFT code, HSE06 single point with band energies (54 atoms, 9 k-points, bands at 1 k-point): 3.2 min on 16 vCPUs (AMD EPYC).", "Our DFT code, r²SCAN single point with band energies (54 atoms, 50 k-points, bands at 4 k-points): 45 s on 4 vCPUs (Intel Xeon 6975P-C).", "Our DFT code, r²SCAN DFPT Γ-point phonons, permittivity and Born charges with their ground state (54 atoms, 32 k-points, further k-points of its own for the field's response): 8.1 min on 16 vCPUs (AMD EPYC).", "pydefect, finite-size charge corrections, 17 runs: 2 to 5 s each on 4 vCPUs (Intel Xeon), summing to 52 s.", "Its runs, timed or not, include those on the perfect crystal, and any on an element, but not those behind its hull of competing phases."]}}